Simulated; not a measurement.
{"material": "A free film of β (C2/m) Ga2O3 with (100) faces, 6 layers of cations thick, in a 2×1 cell, at its crystal's own lattice, with 1 × (O replaced by 2 Cl) on each face of the cell", "series": ["A free film of β (C2/m) Ga2O3 with (100) faces, 6 layers of cations thick, in a 2×1 cell, at its crystal's own lattice, with both faces ended alike. What changes is the ending."], "method": "Plane-wave PAW DFT in VASP 6.6.1, with static nuclei and a 600 eV cutoff, on a neutral periodic film of Ga24O34Cl4 with 14 Å of vacuum and a dipole correction. It was cut from the crystal's r²SCAN+rVV10 structure (indexed on a cell of 12.246, 3.042 and 5.813 Å at 90.0°, 103.8° and 90.0°), with a face of 6.084 × 5.813 Å at 90.0°. Energies are on a 3×3 k-mesh. Levels are on a 3×4 one with Γ, which can miss a band's edge, and so are HSE06's energies, as differences from r²SCAN+rVV10's. One-shot HSE06 is HSE06's energy and levels on r²SCAN+rVV10's orbitals, without self-consistency. There is no vibrational energy, substrate or electrode. The learned potential PET-MAD, with an electrostatic term of ours, relaxed 572 arrangements of a face on 2 cuts of the crystal, with the inside held, and then 27 whole films. It also relaxed 1 start made from the forms that like films take at another thickness or strain, in a smaller cell or in a like compound. With steps from PET-MAD, r²SCAN+rVV10 relaxed 3 structures, and this is the lowest that keeps the phase. The others ended +0.03 and +0.06 eV from it. No larger cell was searched, and no other phase unless this film or a like one fell into it. Its cations were cut only as they can be in the face's smallest cell. Every atom was free, with no symmetry. The other functionals' values are single points on that structure and on its crystal's. By our own marks, a film keeps its phase if at most a twentieth of its middle layers' bonds break, as few are new, and as vectors they lie within 0.35 Å of the crystal's on average. A bond that moves by over 1.2 Å counts as broken.", "known_errors": ["We have no measured energy for this sort of ending.", "The crystals' ionisation energies in HSE06, one-shot or self-consistent, against 9 from photoemission on oxides and GaN: 7% off on average (our mark is 10%), and 3 are too large in size; the changes between them are 71% off (mark 50%), and 24 of 27 go the right way. This missed our marks.", "A search with twice the effort, from another seed, found a lower form, by over 0.02 J/m², in 3 of 34 films with an ending or moved ions that keep their phase. The largest gain was 0.09 J/m², or 8% of their mean surface energy.", "The records give the forms so found, but a film with no such start may have missed as much.", "In PBEsol, Quantum ESPRESSO's energies for each area differ from VASP's by 1.1% on average, in 82 of our bare films.", "On average over the 11 of our bare Ga2O3 films that had both, one-shot HSE06 differs from self-consistent HSE06 by 0.3% in the energy for each area, +0.09 eV (+1.2%) in the ionisation energy and +0.02 eV (+0.5%) in the gap."], "thickness_at_the_crystal's_density_nm": 1.78, "r²SCAN+rVV10_phase": "Of the 56 bonds that its middle has as cut, it has broken 0, and it has made 0 new. As vectors they lie 0.01 Å from the crystal's. The coordination there is 4.9. So it keeps its phase.", "energies": {"about": "The film's energy over that of its crystal and the gases, for the area of its two faces, so it's their mean. The cell takes up 4 HCl and gives off 2 H2O, as free molecules at 0 K.", "surface_energy_J_per_m2": {"r²SCAN+rVV10": 0.621, "r²SCAN": 0.486, "PBEsol": 0.385, "LDA": 0.471, "one-shot HSE06": 0.358, "spread_as_percent_of_the_main_value": 42}, "the_compound's_usual_phase": "β (C2/m)", "the_film's_energy_over_that_phase's_crystal_and_the_gases_meV_per_cation": {"r²SCAN+rVV10": 114.2, "r²SCAN": 89.4, "PBEsol": 70.8, "LDA": 86.6, "one-shot HSE06": 65.9}, "coverage": "2.83 × (O replaced by 2 Cl) per nm²", "energy_of_the_change_from_the_bare_film_eV": {"for": "each (O replaced by 2 Cl)", "r²SCAN+rVV10": -0.591, "r²SCAN": -0.413, "PBEsol": -0.452, "LDA": -0.669, "one-shot HSE06": -0.396, "methods_agree_on_the_sign": "yes"}}, "r²SCAN+rVV10_stress": {"about": "The film's stress beyond its crystal's, as the mean of its two faces. It's positive where a face would shrink, and x is along the cell's first axis.", "surface_stress_N_per_m": {"xx": -0.59, "yy": -1.23, "xy": 0.0}}, "levels_eV": {"the_top's_vacuum_over_the_bottom's": {"r²SCAN+rVV10": 0.0, "r²SCAN": 0.0, "PBEsol": 0.0, "LDA": 0.0}, "about_the_edges": "Against the vacuum beside each face. The film's own edges are its last filled and first empty levels, wherever in the film they lie. The crystal's edges are those of the bulk, placed by the mean potential at the middle layers' cations, so they leave out surface states and confinement.", "the_film's_own_edges": {"r²SCAN+rVV10": {"top": {"ionisation_energy": 8.39, "electron_affinity": 6.07}, "bottom": {"ionisation_energy": 8.39, "electron_affinity": 6.08}, "gap": 2.31}, "one-shot HSE06": {"top": {"ionisation_energy": 9.09, "electron_affinity": 5.76}, "bottom": {"ionisation_energy": 9.09, "electron_affinity": 5.76}, "gap": 3.33}}, "the_crystal's_edges": {"r²SCAN+rVV10": {"top": {"ionisation_energy": 9.2, "electron_affinity": 6.25}, "bottom": {"ionisation_energy": 9.2, "electron_affinity": 6.25}, "gap": 2.94}, "one-shot HSE06": {"top": {"ionisation_energy": 10.04, "electron_affinity": 5.92}, "bottom": {"ionisation_energy": 10.04, "electron_affinity": 5.92}, "gap": 4.12}}, "change_in_the_crystal's_ionisation_energy_from_the_bare_film_as_the_faces'_mean": {"r²SCAN+rVV10": 1.87, "one-shot HSE06": 1.86, "methods_agree_on_the_sign": "yes"}}, "r²SCAN+rVV10_structure": {"about": "Coordinations are Hoppe's effective ones, with their weighted bond lengths. An anion's charge is Bader's, with its hydrogens'. A face's anions are those down to 1.2 Å under its outer layer of cations.", "space_group_within_0.05_A": "P2_1", "its_cut_leaves_two_like_faces": true, "the_crystal": {"coordination": 4.9, "bond_A": 1.931, "bader_charge_e": 1.95, "anions": ["8 O on 3 cations at 1.89 Å, -1.30 e", "4 O on 4 cations at 2.01 Å, -1.31 e"]}, "layers_of_cations_from_the_top": {"coordination": [4.1, 4.9, 4.9, 4.9, 4.9, 4.1], "bond_A": [1.938, 1.931, 1.93, 1.93, 1.931, 1.938], "bader_charge_e": [1.9, 1.95, 1.96, 1.96, 1.95, 1.9]}, "spacings_between_them_A": [3.03, 2.974, 2.968, 2.974, 3.03], "their_changes_from_the_crystal's_percent": [2.0, -0.1, -0.1, -0.1, 2.0], "each_face's_anions_and_any_foreign_ones_inside": {"top": ["1 Cl on 1 cation at 2.17 Å, -0.59 e", "1 Cl on 3 cations at 2.53 Å, -0.59 e", "3 O on 3 cations at 1.89 Å, -1.27 e"], "bottom": ["1 Cl on 1 cation at 2.17 Å, -0.59 e", "1 Cl on 3 cations at 2.53 Å, -0.59 e", "3 O on 3 cations at 1.89 Å, -1.27 e"]}, "cell_A": [[6.084, 0.0, 0.0], [0.0, 5.813, 0.0], [0.0, 0.0, 34.9]], "fractional_positions": {"Cl": "0.4854 0.4298 0.7988; 0.7686 0.8004 0.7487; 0.2680 0.1916 0.2513; 0.9845 0.5624 0.2012", "Ga": "0.4751 0.4559 0.7368; 0.0206 0.4715 0.7201; 0.2491 0.9625 0.7026; 0.7497 0.0396 0.6988; 0.7397 0.4994 0.6398; 0.2575 0.4937 0.6391; 0.4984 0.0094 0.6160; 0.9999 0.0105 0.6159; 0.2493 0.7311 0.5541; 0.7489 0.7313 0.5541; 0.9991 0.2466 0.5309; 0.4989 0.2461 0.5309; 0.9989 0.7459 0.4691; 0.4990 0.7454 0.4691; 0.2487 0.2607 0.4459; 0.7491 0.2609 0.4458; 0.4996 0.9813 0.3840; 0.9981 0.9825 0.3839; 0.7571 0.4981 0.3609; 0.2393 0.4925 0.3602; 0.2492 0.9524 0.3012; 0.7486 0.0296 0.2974; 0.5200 0.5205 0.2798; 0.9745 0.5361 0.2632", "O": "0.2462 0.6883 0.7292; 0.2378 0.2417 0.7274; 0.7544 0.3143 0.7250; 0.4984 0.9836 0.6723; 0.0007 0.9853 0.6716; 0.4971 0.4990 0.6707; 0.9997 0.5054 0.6669; 0.7482 0.2172 0.6153; 0.2499 0.2177 0.6134; 0.2504 0.7704 0.6113; 0.7476 0.7711 0.6112; 0.9984 0.9722 0.5589; 0.4996 0.9716 0.5587; 0.4992 0.5219 0.5566; 0.9989 0.5228 0.5564; 0.2489 0.2390 0.5012; 0.7491 0.2391 0.5012; 0.2490 0.7529 0.4988; 0.7488 0.7529 0.4988; 0.4987 0.4691 0.4435; 0.9990 0.4700 0.4434; 0.9994 0.0203 0.4413; 0.4982 0.0197 0.4411; 0.2473 0.2208 0.3888; 0.7501 0.2215 0.3887; 0.7496 0.7741 0.3866; 0.2478 0.7746 0.3847; 0.4992 0.4866 0.3331; 0.9968 0.4928 0.3293; 0.5002 0.0068 0.3284; 0.9979 0.0084 0.3277; 0.2538 0.6777 0.2750; 0.7373 0.7503 0.2726; 0.7456 0.3037 0.2708"}}, "run_times": ["a search of the faces with the learned potential PET-MAD, 6 runs (30 to 62 atoms): 118 to 205 s each on 16 vCPUs (AMD EPYC, Intel Xeon).", "relaxations with the learned potential PET-MAD, 3 runs (30 to 62 atoms): 23 to 34 s each on 8 vCPUs (AMD EPYC, Intel Xeon).", "a film's PBEsol single point in Quantum ESPRESSO (30 atoms): 456 s on 16 vCPUs (AMD EPYC).", "a crystal's PBEsol single point in Quantum ESPRESSO (10 atoms): 83 s on 8 vCPUs (AMD EPYC)."]}